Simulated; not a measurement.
{"material": "amorphous Y₂O₃ on GaSb", "family": "amorphous insulators on silicon, germanium and other cubic channels", "design": {"channel": "GaSb", "host": "Y", "guest": "Y", "share": 0.4, "nitrogen": 0}, "what": "one periodic stack of amorphous Y₂O₃ and GaSb(001), with two interfaces", "formula": "Ga48Y60O102Sb40", "method": "A stack is periodic, with two abrupt interfaces on GaSb(001), and has no native oxide, interlayer, hydrogen or fixed charge. Both of the channel's faces end in Ga. The insulator has just enough extra anions to take the electrons of the faces' cut bonds. The insulator was melted and quenched between the faces by the learned potential PET-MAD, with every mass set to 25 u, under restraints that keep the channel whole, its back bonds free of anions, the anions apart and the film unpolarised. Then r²SCAN relaxed it for up to about eight steps at one k-point, with the channel's inner planes held, and lined up the two sides by the potentials at their atoms. The insulator's edges are medians over 6 cells of the glass alone, which PET-MAD quenched and r²SCAN relaxed. They are from PBE0 with 1/ε∞ of exact exchange, in one snapshot of PET-MAD's zero-point and 300 K vibrations. The channel's edges are HSE06's at r²SCAN's lattice, with the valence edge raised as spin–orbit coupling raises r²SCAN's. The code is our DFT code, but for the channel's lattice and spin–orbit shift and the glass's ε∞, which are VASP's.", "check_against_measurements": {"summary": "This method failed its check, against internal photoemission from one group on 12 channels and photoemission from seven groups on silicon. Between channels, a change in the insulator's conduction edge over the channel's valence edge was 0.68 eV off (root mean square), where 0.5 was allowed and predicting no change gives 0.70. A change of insulator was 0.69 eV off for electrons, against 0.64, and 0.87 for holes, against 0.92. Without silica, both were about twice as far off as predicting no change. Against internal photoemission, the conduction edges of insulators other than silica lay 0.5 eV too low on silicon, on average, and 0.5 eV too high on germanium. Barriers for holes were 0.7 eV too high on average, and Al₂O₃'s and HfO₂'s on silicon 0.9 to 2.3 eV too high. Nine of the alloy channels weren't compared, SiGe among them. The channel's gap, which the barrier for electrons subtracts, is unchecked, as are the density, the permittivity and the bonds.", "properties": {}}, "caveats": ["The potential feels no long-range field, and it sets where the ions near the interface end up, and so the interface's dipole. Melting eight pairs again in r²SCAN moved their mean barriers by up to 0.7 eV, and the standard errors leave that out.", "A stack has a gap if r²SCAN gives it over 0.3 eV at its one k-point. The others are averaged in, and the mean is unsound if they are the majority.", "By our own rule, a cell is partly crystallised if its cations' strongest Bragg peak is over half a perfect crystal's. Glassy ones have 0.15 to 0.4 of it, and some lie between.", "The hybrid's gaps of these glasses can miss those of real films by about 2 eV either way. Silica's is 9.9 eV against a measured 8.9 (Afanas'ev and Stesmans, 2000)."], "this_stack": {"electron_barrier_ev": 2.26, "hole_barrier_ev": 2.688, "r2scan_gap_at_one_k_point_ev": 0.016}, "mean_of_all_stacks": {"electron_barrier_ev": 1.888, "hole_barrier_ev": 3.059, "percent_with_a_gap": 90.0}, "partly_crystallised": false, "strongest_bragg_peak_of_the_cations": 0.377, "mean_atom_of_the_channel_faces": {"bonds_to_insulator_anions": 2.0, "bonds_to_insulator_cations": 0.0, "bonds_along_the_face": 0.125, "share_with_under_four_bonds": 0.0}, "largest_force_left_ev_angstrom": 0.037, "quench_ps": 13.8, "structure_from_learned_potential": {"lattice_angstrom": [[12.272, 0.0, 0.0], [0.0, 12.272, 0.0], [0.0, 0.0, 33.197]], "sites_fractional": [["Ga", 0.9749, 0.9776, 0.4641], ["Ga", 0.2688, 0.2744, 0.4666], ["Ga", 0.0389, 0.5144, 0.4665], ["Ga", 0.2446, 0.727, 0.4725], ["Ga", 0.5553, 0.0237, 0.4712], ["Ga", 0.735, 0.2215, 0.4596], ["Ga", 0.474, 0.4838, 0.4556], ["Ga", 0.7867, 0.7768, 0.4694], ["Sb", 0.1307, 0.373, 0.4153], ["Sb", 0.384, 0.1201, 0.4259], ["Sb", 0.1308, 0.8705, 0.4238], ["Sb", 0.3686, 0.6314, 0.4145], ["Sb", 0.6275, 0.3728, 0.4173], ["Sb", 0.8748, 0.1161, 0.4132], ["Sb", 0.6366, 0.8755, 0.4193], ["Sb", 0.885, 0.6251, 0.4231], ["Ga", 0.0002, 0.2499, 0.3695], ["Ga", 0.2539, 0.0014, 0.3749], ["Ga", 0.0041, 0.7509, 0.3731], ["Ga", 0.2492, 0.5005, 0.3684], ["Ga", 0.4977, 0.2466, 0.3727], ["Ga", 0.7486, 0.9973, 0.3677], ["Ga", 0.5029, 0.7535, 0.3704], ["Ga", 0.754, 0.5029, 0.3728], ["Sb", 0.125, 0.125, 0.3235], ["Sb", 0.375, 0.375, 0.3235], ["Sb", 0.125, 0.625, 0.3235], ["Sb", 0.375, 0.875, 0.3235], ["Sb", 0.625, 0.125, 0.3235], ["Sb", 0.875, 0.375, 0.3235], ["Sb", 0.625, 0.625, 0.3235], ["Sb", 0.875, 0.875, 0.3235], ["Ga", 0.0, 0.0, 0.2773], ["Ga", 0.25, 0.25, 0.2773], ["Ga", 0.0, 0.5, 0.2773], ["Ga", 0.25, 0.75, 0.2773], ["Ga", 0.5, 0.0, 0.2773], ["Ga", 0.75, 0.25, 0.2773], ["Ga", 0.5, 0.5, 0.2773], ["Ga", 0.75, 0.75, 0.2773], ["Sb", 0.125, 0.375, 0.231], ["Sb", 0.375, 0.125, 0.231], ["Sb", 0.125, 0.875, 0.231], ["Sb", 0.375, 0.625, 0.231], ["Sb", 0.625, 0.375, 0.231], ["Sb", 0.875, 0.125, 0.231], ["Sb", 0.625, 0.875, 0.231], ["Sb", 0.875, 0.625, 0.231], ["Ga", 0.0, 0.25, 0.1848], ["Ga", 0.25, 0.0, 0.1848], ["Ga", 0.0, 0.75, 0.1848], ["Ga", 0.25, 0.5, 0.1848], ["Ga", 0.5, 0.25, 0.1848], ["Ga", 0.75, 0.0, 0.1848], ["Ga", 0.5, 0.75, 0.1848], ["Ga", 0.75, 0.5, 0.1848], ["Sb", 0.125, 0.125, 0.1386], ["Sb", 0.375, 0.375, 0.1386], ["Sb", 0.125, 0.625, 0.1386], ["Sb", 0.375, 0.875, 0.1386], ["Sb", 0.625, 0.125, 0.1386], ["Sb", 0.875, 0.375, 0.1386], ["Sb", 0.625, 0.625, 0.1386], ["Sb", 0.875, 0.875, 0.1386], ["Ga", 0.9934, 0.9983, 0.0887], ["Ga", 0.2487, 0.2527, 0.0942], ["Ga", 0.9963, 0.5032, 0.0922], ["Ga", 0.2489, 0.7547, 0.0894], ["Ga", 0.5011, 0.9982, 0.091], ["Ga", 0.7551, 0.2459, 0.0887], ["Ga", 0.504, 0.4966, 0.0931], ["Ga", 0.751, 0.754, 0.0903], ["Sb", 0.123, 0.3723, 0.0481], ["Sb", 0.367, 0.1297, 0.047], ["Sb", 0.1224, 0.8745, 0.0391], ["Sb", 0.388, 0.627, 0.0474], ["Sb", 0.625, 0.3797, 0.0433], ["Sb", 0.8703, 0.1175, 0.04], ["Sb", 0.6285, 0.8844, 0.0425], ["Sb", 0.8938, 0.6437, 0.0472], ["Ga", 0.0428, 0.2096, 0.0002], ["Ga", 0.1973, 0.0602, 0.0008], ["Ga", 0.0651, 0.7276, 0.9783], ["Ga", 0.2636, 0.4926, 0.0065], ["Ga", 0.4588, 0.2838, 0.0019], ["Ga", 0.7131, 0.0184, 0.9808], ["Ga", 0.5399, 0.7193, 0.9989], ["Ga", 0.7564, 0.5274, 0.0053], ["O", 0.337, 0.7737, 0.5147], ["O", 0.4597, 0.8052, 0.6954], ["O", 0.423, 0.1694, 0.67], ["O", 0.6628, 0.3552, 0.9017], ["O", 0.4205, 0.0014, 0.784], ["O", 0.9884, 0.9601, 0.616], ["Y", 0.2199, 0.6927, 0.799], ["Y", 0.0554, 0.644, 0.6345], ["Y", 0.4625, 0.2063, 0.6058], ["O", 0.5555, 0.3201, 0.5619], ["O", 0.1885, 0.5611, 0.6704], ["Y", 0.4926, 0.6019, 0.784], ["O", 0.1446, 0.5926, 0.895], ["O", 0.2002, 0.8051, 0.7479], ["O", 0.8326, 0.5263, 0.7477], ["O", 0.4002, 0.3265, 0.8791], ["O", 0.5772, 0.5382, 0.8408], ["Y", 0.9912, 0.4984, 0.7912], ["Y", 0.6416, 0.9173, 0.5783], ["O", 0.9195, 0.7204, 0.6665], ["O", 0.693, 0.9874, 0.7787], ["Y", 0.8544, 0.0124, 0.7481], ["O", 0.1831, 0.2568, 0.5114], ["O", 0.5788, 0.0155, 0.7071], ["O", 0.3306, 0.1256, 0.5639], ["Y", 0.2701, 0.6895, 0.9276], ["O", 0.655, 0.7487, 0.7871], ["Y", 0.0409, 0.2303, 0.7643], ["O", 0.5972, 0.1895, 0.8294], ["O", 0.1612, 0.5293, 0.8123], ["Y", 0.5279, 0.6777, 0.882], ["O", 0.0224, 0.9798, 0.704], ["O", 0.3903, 0.6413, 0.6409], ["O", 0.8922, 0.8667, 0.795], ["Y", 0.2618, 0.4194, 0.7692], ["O", 0.0177, 0.4367, 0.5145], ["Y", 0.2649, 0.469, 0.8663], ["O", 0.5842, 0.0146, 0.9513], ["O", 0.1732, 0.3648, 0.9094], ["Y", 0.4129, 0.9023, 0.8404], ["Y", 0.7307, 0.3721, 0.7472], ["Y", 0.3835, 0.9705, 0.5546], ["Y", 0.985, 0.1089, 0.657], ["O", 0.7814, 0.3722, 0.5803], ["O", 0.6057, 0.2384, 0.729], ["O", 0.4832, 0.4086, 0.65], ["O", 0.4656, 0.7561, 0.9519], ["Y", 0.9981, 0.7034, 0.8767], ["O", 0.5216, 0.7605, 0.5745], ["Y", 0.7531, 0.4968, 0.8631], ["Y", 0.6769, 0.1484, 0.6802], ["Y", 0.7871, 0.7405, 0.94], ["O", 0.1816, 0.2981, 0.8158], ["O", 0.954, 0.4858, 0.654], ["Y", 0.9977, 0.2457, 0.5093], ["Y", 0.4535, 0.9693, 0.6636], ["O", 0.5328, 0.9326, 0.5161], ["O", 0.1341, 0.4191, 0.6045], ["O", 0.7283, 0.4046, 0.6807], ["O", 0.6629, 0.677, 0.7001], ["Y", 0.0275, 0.7994, 0.7185], ["O", 0.4061, 0.2635, 0.7768], ["O", 0.9559, 0.3222, 0.8126], ["O", 0.5069, 0.5541, 0.5043], ["O", 0.9642, 0.0893, 0.7956], ["O", 0.9276, 0.424, 0.8919], ["O", 0.1346, 0.808, 0.9379], ["Y", 0.5952, 0.1359, 0.8975], ["O", 0.7627, 0.0482, 0.5668], ["Y", 0.299, 0.23, 0.9236], ["O", 0.1118, 0.7843, 0.8397], ["O", 0.8232, 0.0526, 0.6758], ["O", 0.6647, 0.641, 0.9842], ["Y", 0.3312, 0.7164, 0.5838], ["Y", 0.2916, 0.1628, 0.8192], ["O", 0.0007, 0.2867, 0.9555], ["Y", 0.3175, 0.4696, 0.6334], ["O", 0.506, 0.0211, 0.5998], ["O", 0.8835, 0.6083, 0.833], ["Y", 0.8041, 0.5701, 0.6827], ["O", 0.1625, 0.1207, 0.6333], ["O", 0.024, 0.9856, 0.8834], ["O", 0.2054, 0.134, 0.7557], ["O", 0.758, 0.1377, 0.9476], ["O", 0.5542, 0.4452, 0.7561], ["O", 0.5659, 0.8488, 0.8675], ["O", 0.3747, 0.3801, 0.4788], ["O", 0.7094, 0.7205, 0.5131], ["Y", 0.8308, 0.6976, 0.7759], ["O", 0.6438, 0.2166, 0.6228], ["Y", 0.2463, 0.1727, 0.6901], ["Y", 0.0324, 0.4751, 0.94], ["Y", 0.6491, 0.4057, 0.6229], ["O", 0.8202, 0.2621, 0.5022], ["O", 0.9559, 0.5874, 0.5765], ["Y", 0.1382, 0.5471, 0.5501], ["O", 0.8822, 0.8782, 0.4918], ["O", 0.3141, 0.8887, 0.6068], ["O", 0.0605, 0.2342, 0.6943], ["O", 0.1562, 0.6976, 0.5838], ["O", 0.1999, 0.15, 0.8801], ["O", 0.8482, 0.8237, 0.8835], ["Y", 0.5279, 0.3604, 0.8189], ["Y", 0.5585, 0.107, 0.7715], ["O", 0.7242, 0.3694, 0.8145], ["O", 0.3805, 0.4743, 0.8139], ["O", 0.8925, 0.1945, 0.8823], ["O", 0.9559, 0.6656, 0.9445], ["Y", 0.0375, 0.9427, 0.822], ["O", 0.8134, 0.8475, 0.7198], ["Y", 0.8309, 0.875, 0.6528], ["O", 0.1438, 0.7789, 0.6685], ["O", 0.6982, 0.5906, 0.6191], ["Y", 0.0492, 0.2747, 0.8698], ["O", 0.3287, 0.5978, 0.7483], ["O", 0.2794, 0.0394, 0.9528], ["Y", 0.0943, 0.4108, 0.6831], ["O", 0.8386, 0.4568, 0.968], ["O", 0.6915, 0.6362, 0.9001], ["Y", 0.632, 0.8423, 0.7293], ["O", 0.285, 0.9888, 0.6885], ["O", 0.002, 0.0609, 0.5092], ["Y", 0.4679, 0.336, 0.7108], ["Y", 0.8258, 0.3015, 0.9337], ["Y", 0.9465, 0.4089, 0.5918], ["O", 0.6354, 0.1397, 0.4899], ["O", 0.8021, 0.9105, 0.9597], ["Y", 0.1677, 0.9344, 0.639], ["Y", 0.7102, 0.2221, 0.5542], ["Y", 0.1911, 0.965, 0.8987], ["O", 0.0849, 0.4072, 0.7468], ["O", 0.227, 0.9795, 0.8239], ["O", 0.0082, 0.6664, 0.76], ["O", 0.3609, 0.3941, 0.9782], ["O", 0.281, 0.3558, 0.698], ["O", 0.4331, 0.0517, 0.8846], ["Y", 0.526, 0.7322, 0.5107], ["O", 0.1481, 0.6138, 0.4872], ["O", 0.4846, 0.2425, 0.9486], ["Y", 0.1912, 0.2344, 0.5788], ["O", 0.3944, 0.7257, 0.8213], ["O", 0.1702, 0.596, 0.9779], ["O", 0.3921, 0.561, 0.9051], ["Y", 0.4242, 0.4189, 0.5402], ["O", 0.6463, 0.8671, 0.6431], ["Y", 0.7943, 0.6568, 0.5691], ["Y", 0.2669, 0.9668, 0.7541], ["Y", 0.8051, 0.2048, 0.8233], ["Y", 0.722, 0.8821, 0.8353], ["Y", 0.4368, 0.9376, 0.9387], ["Y", 0.2966, 0.7005, 0.6963], ["Y", 0.5644, 0.7022, 0.6469], ["Y", 0.91, 0.9636, 0.5556], ["O", 0.7342, 0.0412, 0.8653], ["O", 0.3166, 0.5419, 0.5669], ["O", 0.3274, 0.8432, 0.896], ["O", 0.8215, 0.2046, 0.7513], ["O", 0.3377, 0.33, 0.5912], ["O", 0.8096, 0.8255, 0.5849], ["Y", 0.5011, 0.4122, 0.9227], ["O", 0.0015, 0.2385, 0.5738], ["Y", 0.8633, 0.0153, 0.9081]]}, "structure_after_r2scan": {"lattice_angstrom": [[12.272, 0.0, 0.0], [0.0, 12.272, 0.0], [0.0, 0.0, 33.197]], "sites_fractional": [["Ga", 0.9706, 0.9709, 0.4643], ["Ga", 0.2641, 0.2701, 0.4648], ["Ga", 0.0344, 0.5092, 0.4641], ["Ga", 0.2403, 0.7193, 0.4705], ["Ga", 0.5511, 0.0167, 0.4699], ["Ga", 0.7306, 0.2163, 0.4594], ["Ga", 0.4715, 0.4773, 0.455], ["Ga", 0.781, 0.7713, 0.4681], ["Sb", 0.1293, 0.3711, 0.4132], ["Sb", 0.3811, 0.1165, 0.425], ["Sb", 0.1278, 0.8671, 0.4235], ["Sb", 0.3689, 0.6271, 0.4135], ["Sb", 0.6261, 0.3689, 0.4168], ["Sb", 0.8738, 0.1131, 0.4132], ["Sb", 0.6359, 0.873, 0.4179], ["Sb", 0.8824, 0.6222, 0.422], ["Ga", 0.9978, 0.2475, 0.3693], ["Ga", 0.2514, 0.9989, 0.3748], ["Ga", 0.0019, 0.7489, 0.3731], ["Ga", 0.2482, 0.4993, 0.3677], ["Ga", 0.4956, 0.2441, 0.3726], ["Ga", 0.7475, 0.996, 0.3675], ["Ga", 0.5021, 0.7524, 0.3704], ["Ga", 0.7519, 0.5009, 0.3725], ["Sb", 0.125, 0.125, 0.3235], ["Sb", 0.375, 0.375, 0.3235], ["Sb", 0.125, 0.625, 0.3235], ["Sb", 0.375, 0.875, 0.3235], ["Sb", 0.625, 0.125, 0.3235], ["Sb", 0.875, 0.375, 0.3235], ["Sb", 0.625, 0.625, 0.3235], ["Sb", 0.875, 0.875, 0.3235], ["Ga", 0.0, 0.0, 0.2773], ["Ga", 0.25, 0.25, 0.2773], ["Ga", 0.0, 0.5, 0.2773], ["Ga", 0.25, 0.75, 0.2773], ["Ga", 0.5, 0.0, 0.2773], ["Ga", 0.75, 0.25, 0.2773], ["Ga", 0.5, 0.5, 0.2773], ["Ga", 0.75, 0.75, 0.2773], ["Sb", 0.125, 0.375, 0.231], ["Sb", 0.375, 0.125, 0.231], ["Sb", 0.125, 0.875, 0.231], ["Sb", 0.375, 0.625, 0.231], ["Sb", 0.625, 0.375, 0.231], ["Sb", 0.875, 0.125, 0.231], ["Sb", 0.625, 0.875, 0.231], ["Sb", 0.875, 0.625, 0.231], ["Ga", 0.0, 0.25, 0.1848], ["Ga", 0.25, 0.0, 0.1848], ["Ga", 0.0, 0.75, 0.1848], ["Ga", 0.25, 0.5, 0.1848], ["Ga", 0.5, 0.25, 0.1848], ["Ga", 0.75, 0.0, 0.1848], ["Ga", 0.5, 0.75, 0.1848], ["Ga", 0.75, 0.5, 0.1848], ["Sb", 0.125, 0.125, 0.1386], ["Sb", 0.375, 0.375, 0.1386], ["Sb", 0.125, 0.625, 0.1386], ["Sb", 0.375, 0.875, 0.1386], ["Sb", 0.625, 0.125, 0.1386], ["Sb", 0.875, 0.375, 0.1386], ["Sb", 0.625, 0.625, 0.1386], ["Sb", 0.875, 0.875, 0.1386], ["Ga", 0.9924, 0.9987, 0.0892], ["Ga", 0.2458, 0.2555, 0.0937], ["Ga", 0.9948, 0.5056, 0.0921], ["Ga", 0.2476, 0.7561, 0.0896], ["Ga", 0.4966, 0.003, 0.091], ["Ga", 0.7522, 0.2482, 0.0886], ["Ga", 0.5025, 0.498, 0.0923], ["Ga", 0.7486, 0.7576, 0.0905], ["Sb", 0.1183, 0.3734, 0.0471], ["Sb", 0.3616, 0.1308, 0.0457], ["Sb", 0.1158, 0.8715, 0.0394], ["Sb", 0.383, 0.6273, 0.0467], ["Sb", 0.6191, 0.3774, 0.0417], ["Sb", 0.8617, 0.1125, 0.0402], ["Sb", 0.6224, 0.8858, 0.0427], ["Sb", 0.8873, 0.6429, 0.0462], ["Ga", 0.0311, 0.2122, 0.9998], ["Ga", 0.1907, 0.0572, 0.001], ["Ga", 0.0538, 0.7249, 0.9772], ["Ga", 0.2564, 0.4945, 0.0049], ["Ga", 0.4492, 0.2839, 0.9992], ["Ga", 0.6985, 0.0193, 0.9784], ["Ga", 0.5327, 0.7201, 0.9978], ["Ga", 0.7481, 0.5253, 0.0037], ["O", 0.3311, 0.7671, 0.5125], ["O", 0.4489, 0.8004, 0.6944], ["O", 0.4076, 0.1619, 0.6669], ["O", 0.6509, 0.3582, 0.9018], ["O", 0.4043, 0.009, 0.7831], ["O", 0.9765, 0.9492, 0.6165], ["Y", 0.1939, 0.6884, 0.7961], ["Y", 0.0435, 0.638, 0.6317], ["Y", 0.4526, 0.1978, 0.6042], ["O", 0.5479, 0.3123, 0.5612], ["O", 0.1744, 0.556, 0.668], ["Y", 0.4708, 0.6025, 0.7849], ["O", 0.1303, 0.5944, 0.8937], ["O", 0.1861, 0.7992, 0.7445], ["O", 0.8182, 0.521, 0.7451], ["O", 0.3851, 0.3267, 0.8764], ["O", 0.556, 0.534, 0.8432], ["Y", 0.9709, 0.4923, 0.7884], ["Y", 0.6307, 0.9097, 0.5766], ["O", 0.9069, 0.7122, 0.6646], ["O", 0.6693, 0.9675, 0.7778], ["Y", 0.8334, 0.0026, 0.7482], ["O", 0.1773, 0.2534, 0.5091], ["O", 0.5725, 0.0137, 0.7054], ["O", 0.3192, 0.1184, 0.5619], ["Y", 0.2536, 0.6904, 0.9257], ["O", 0.6368, 0.736, 0.7852], ["Y", 0.0375, 0.2244, 0.7635], ["O", 0.5762, 0.1883, 0.8282], ["O", 0.1403, 0.5227, 0.8118], ["Y", 0.516, 0.678, 0.8847], ["O", 0.0088, 0.9736, 0.7079], ["O", 0.3774, 0.6368, 0.6388], ["O", 0.8709, 0.8627, 0.7959], ["Y", 0.2446, 0.4178, 0.7685], ["O", 0.01, 0.4306, 0.5113], ["Y", 0.2489, 0.4716, 0.8658], ["O", 0.5687, 0.014, 0.95], ["O", 0.1587, 0.3624, 0.9074], ["Y", 0.3943, 0.8993, 0.838], ["Y", 0.7048, 0.373, 0.7467], ["Y", 0.3745, 0.9648, 0.5511], ["Y", 0.9746, 0.093, 0.6597], ["O", 0.7725, 0.3617, 0.5807], ["O", 0.5773, 0.2398, 0.7277], ["O", 0.4716, 0.4085, 0.6485], ["O", 0.4607, 0.7575, 0.9504], ["Y", 0.9758, 0.6956, 0.8729], ["O", 0.5148, 0.7507, 0.5725], ["Y", 0.7327, 0.4957, 0.8613], ["Y", 0.6726, 0.1543, 0.6826], ["Y", 0.7779, 0.7407, 0.9398], ["O", 0.1601, 0.2876, 0.8122], ["O", 0.9424, 0.4795, 0.6505], ["Y", 0.9915, 0.238, 0.5064], ["Y", 0.4481, 0.9668, 0.6621], ["O", 0.5267, 0.9247, 0.5141], ["O", 0.1242, 0.4137, 0.6017], ["O", 0.7176, 0.3914, 0.6797], ["O", 0.6555, 0.6717, 0.6969], ["Y", 0.0158, 0.7933, 0.7155], ["O", 0.3794, 0.2753, 0.7748], ["O", 0.9359, 0.3163, 0.8083], ["O", 0.5019, 0.5458, 0.5039], ["O", 0.9446, 0.0881, 0.7927], ["O", 0.9181, 0.422, 0.8896], ["O", 0.1259, 0.8127, 0.9402], ["Y", 0.5792, 0.1346, 0.8952], ["O", 0.7532, 0.0397, 0.5658], ["Y", 0.2858, 0.2279, 0.9206], ["O", 0.0896, 0.7811, 0.8377], ["O", 0.8101, 0.0431, 0.6759], ["O", 0.6586, 0.6428, 0.9842], ["Y", 0.3225, 0.7088, 0.5809], ["Y", 0.2796, 0.1578, 0.816], ["O", 0.9881, 0.2842, 0.9546], ["Y", 0.3041, 0.464, 0.6312], ["O", 0.4956, 0.0143, 0.597], ["O", 0.8632, 0.6036, 0.8299], ["Y", 0.7934, 0.5609, 0.6796], ["O", 0.1484, 0.1127, 0.6316], ["O", 0.0087, 0.9874, 0.8807], ["O", 0.1962, 0.1269, 0.7528], ["O", 0.7446, 0.1377, 0.9459], ["O", 0.5366, 0.4478, 0.7553], ["O", 0.5465, 0.8442, 0.8656], ["O", 0.371, 0.3742, 0.4768], ["O", 0.7021, 0.7133, 0.5107], ["Y", 0.8138, 0.6944, 0.7722], ["O", 0.6333, 0.2089, 0.623], ["Y", 0.2348, 0.1654, 0.6874], ["Y", 0.0207, 0.474, 0.9383], ["Y", 0.6375, 0.3968, 0.6218], ["O", 0.8133, 0.2566, 0.5024], ["O", 0.945, 0.5817, 0.5734], ["Y", 0.1302, 0.5396, 0.5477], ["O", 0.8757, 0.8725, 0.4906], ["O", 0.3044, 0.881, 0.602], ["O", 0.0465, 0.2262, 0.6938], ["O", 0.1475, 0.689, 0.5811], ["O", 0.1867, 0.1479, 0.8775], ["O", 0.8349, 0.8211, 0.8831], ["Y", 0.5056, 0.359, 0.8177], ["Y", 0.5531, 0.1015, 0.7698], ["O", 0.7053, 0.3685, 0.8132], ["O", 0.3609, 0.4775, 0.8136], ["O", 0.8771, 0.1941, 0.8804], ["O", 0.9458, 0.6653, 0.9425], ["Y", 0.0202, 0.9405, 0.8196], ["O", 0.8004, 0.8376, 0.7193], ["Y", 0.8134, 0.8658, 0.6521], ["O", 0.1319, 0.7745, 0.6651], ["O", 0.6877, 0.5817, 0.6174], ["Y", 0.0347, 0.2729, 0.8671], ["O", 0.3111, 0.5902, 0.746], ["O", 0.2639, 0.0421, 0.9512], ["Y", 0.0812, 0.4031, 0.6808], ["O", 0.8323, 0.4569, 0.9665], ["O", 0.6809, 0.6386, 0.8993], ["Y", 0.615, 0.834, 0.7281], ["O", 0.2747, 0.9804, 0.6857], ["O", 0.9979, 0.0517, 0.5097], ["Y", 0.4473, 0.339, 0.7096], ["Y", 0.8129, 0.3019, 0.9316], ["Y", 0.9377, 0.4027, 0.5881], ["O", 0.6304, 0.1329, 0.4883], ["O", 0.7885, 0.9116, 0.9584], ["Y", 0.1622, 0.9273, 0.6349], ["Y", 0.7025, 0.214, 0.5543], ["Y", 0.1746, 0.9648, 0.8971], ["O", 0.0701, 0.4033, 0.7444], ["O", 0.2108, 0.9747, 0.8215], ["O", 0.9957, 0.6651, 0.7596], ["O", 0.352, 0.3952, 0.9767], ["O", 0.2638, 0.3499, 0.6931], ["O", 0.4179, 0.0502, 0.8833], ["Y", 0.5189, 0.7238, 0.5089], ["O", 0.1431, 0.6077, 0.4848], ["O", 0.4703, 0.2417, 0.9456], ["Y", 0.1814, 0.2273, 0.5771], ["O", 0.3675, 0.7296, 0.8166], ["O", 0.1588, 0.5944, 0.9765], ["O", 0.3763, 0.5615, 0.905], ["Y", 0.416, 0.4101, 0.5391], ["O", 0.6305, 0.8599, 0.6414], ["Y", 0.7829, 0.6492, 0.5672], ["Y", 0.2553, 0.9598, 0.7516], ["Y", 0.7896, 0.2038, 0.8211], ["Y", 0.7051, 0.8737, 0.8347], ["Y", 0.4215, 0.9378, 0.9367], ["Y", 0.2831, 0.6951, 0.6941], ["Y", 0.5523, 0.6936, 0.6452], ["Y", 0.9003, 0.9553, 0.5556], ["O", 0.7179, 0.0372, 0.863], ["O", 0.3075, 0.5341, 0.5643], ["O", 0.3121, 0.8426, 0.8944], ["O", 0.7695, 0.1831, 0.7509], ["O", 0.3284, 0.3227, 0.5895], ["O", 0.7975, 0.8176, 0.5837], ["Y", 0.4859, 0.4123, 0.9201], ["O", 0.9949, 0.2353, 0.5696], ["Y", 0.8481, 0.0152, 0.9057]]}, "definitions": "The barrier for holes is the channel's valence edge less the insulator's, and that for electrons is the insulator's conduction edge less the channel's. By our own rule, the glass's valence edge passes over one filled level for every 20 anions, which in oxides usually puts it 0.2 to 0.7 eV under the highest, and with nitrogen can put it further. Its conduction edge passes over up to as many empty levels that are spread over fewer than ten atoms.", "run_times": ["r²SCAN and HSE06 on the channel's crystal in our DFT code (8 atoms): 64 s on 16 vCPUs (AMD EPYC).", "melt, quench and vibrations of the glass with PET-MAD, 6 runs (100 atoms): 794 to 1,457 s each on 4 vCPUs (AMD EPYC, Intel Xeon).", "r²SCAN relaxation of the glass in our DFT code, 6 runs (100 atoms): 71 to 793 s each on 16 vCPUs (AMD EPYC, Intel Xeon).", "levels of the glass in our DFT code, once with HSE06 and twice with dielectric-dependent PBE0, 6 runs (100 atoms): 268 to 374 s each on 16 vCPUs (AMD EPYC, Intel Xeon).", "melt and quench of the insulator on the channel with PET-MAD, 10 runs (250 atoms): 678 to 2,025 s each on 16 vCPUs (AMD EPYC, Intel Xeon).", "r²SCAN relaxation of the stack in our DFT code, 10 runs (250 atoms): 273 to 934 s each on 16 vCPUs (AMD EPYC, Intel Xeon)."]}